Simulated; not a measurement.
{"material": "amorphous Si₇₉B₂₁ oxynitride with 40% N", "nominal_atomic_percent": {"B": 8.14, "N": 24.49, "O": 36.74, "Si": 30.63}, "how_its_cells_were_made": "The learned potential PET-MAD-S 1.6 cooled 6 melts of about 98 atoms (starting temperature 3800 to 4400 K) at 110 to 120 K/ps, with its pressure corrected to DFT's, to 45% of their starting temperature, and then to 300 K in a few ps. VASP, in r²SCAN+rVV10 without spin, then relaxed each glass's atoms and volume at 0 K. Springs kept the hot anions from pairing. So fast a quench leaves more disorder than a real glass has, and the composition may really crystallise or unmix.", "cell": "Number 3 of 6. One cell's values scatter about the glass's.", "atoms_in_the_cell": {"B": 8, "N": 24, "O": 36, "Si": 30}, "structure": {"method": "A learned potential's quench, last relaxed in r²SCAN+rVV10 by our DFT code.", "cubic_cell_side_angstrom": 10.333, "positions_angstrom": {"B": [[3.28, 3.51, 1.5], [5.0, 4.79, 8.7], [4.59, 2.23, 3.53], [4.21, 9.14, 6.81], [2.35, 9.4, 8.17], [7.38, 1.54, 1.06], [5.14, 4.24, 2.01], [6.07, 3.27, 10.31]], "N": [[2.48, 9.25, 3.74], [6.4, 4.32, 0.94], [4.38, 2.9, 2.28], [2.87, 9.62, 6.79], [5.51, 6.99, 1.06], [5.97, 5.91, 8.95], [3.24, 6.88, 9.93], [8.41, 4.78, 7.61], [0.12, 3.37, 6.25], [8.34, 9.69, 6.26], [9.15, 1.44, 4.54], [4.71, 8.51, 8.08], [5.39, 5.02, 3.37], [1.86, 3.2, 1.1], [0.37, 5.53, 4.69], [2.99, 4.74, 5.1], [6.92, 7.12, 6.55], [4.01, 5.42, 7.79], [5.19, 3.48, 9.14], [3.94, 4.72, 1.17], [0.77, 0.96, 0.06], [3.15, 6.73, 2.66], [7.97, 3.62, 4.45], [1.84, 8.64, 0.98]], "O": [[6.98, 10.13, 8.39], [9.04, 9.27, 3.64], [7.22, 1.78, 2.41], [6.71, 8.1, 4.11], [5.51, 9.59, 0.1], [5.08, 9.19, 5.78], [0.55, 9.96, 5.49], [4.79, 0.9, 8.34], [5.88, 4.64, 6.11], [0.26, 3.51, 9.04], [9.52, 8.98, 0.09], [2.68, 2.4, 9.06], [1.28, 3.18, 3.71], [0.55, 7.54, 3.0], [3.07, 0.54, 1.53], [1.76, 7.56, 5.71], [2.79, 10.09, 9.27], [9.4, 0.53, 8.49], [8.72, 7.78, 8.35], [7.36, 8.74, 1.77], [0.69, 5.67, 7.37], [5.48, 2.66, 4.48], [0.19, 5.08, 2.11], [0.32, 6.72, 10.01], [8.11, 6.56, 0.23], [6.47, 1.98, 0.14], [4.56, 6.83, 5.11], [3.91, 2.92, 6.87], [4.86, 9.27, 2.54], [8.02, 2.01, 6.89], [8.43, 0.84, 0.63], [3.94, 1.1, 3.93], [9.57, 2.74, 2.16], [1.5, 8.36, 8.47], [8.58, 6.66, 3.1], [9.52, 7.44, 5.92]], "Si": [[0.53, 6.57, 6.01], [5.8, 8.65, 1.39], [8.35, 8.06, 6.81], [0.65, 3.53, 2.25], [3.94, 5.82, 3.96], [6.63, 5.9, 0.33], [7.99, 8.17, 3.15], [4.05, 4.45, 6.4], [1.32, 2.58, 9.92], [5.48, 9.88, 8.87], [5.83, 7.79, 5.38], [1.24, 4.11, 5.03], [6.3, 4.05, 4.49], [1.69, 7.59, 9.92], [8.91, 2.72, 5.69], [8.46, 2.36, 3.28], [1.94, 9.16, 5.39], [4.12, 2.35, 8.38], [7.03, 5.58, 7.31], [9.37, 10.15, 4.94], [2.09, 10.24, 0.43], [10.05, 4.33, 7.68], [8.13, 0.5, 7.5], [9.22, 7.5, 9.85], [10.12, 6.15, 3.23], [3.61, 10.24, 2.94], [9.59, 0.24, 10.06], [4.39, 6.92, 8.63], [2.01, 8.03, 2.62], [3.88, 6.36, 1.12]]}}, "density": {"method": "The volume that VASP's r²SCAN+rVV10 gave after the learned potential's quench.", "known_error": "It was 4% from the measured density (root mean square) in 45 oxide glasses and dense films.", "g_per_cm3": 2.77}, "thermal_conductivity": {"method": "Calculated by the harmonic theory of Allen and Feldman, in r²SCAN+rVV10 without spin, by our plane-wave PAW DFT code. That relaxed the cell's atoms again at its volume, to 0.003 eV/Å, and found its force constants by perturbation theory, at 500 eV and Γ. They were interpolated to 4×4×4 wavevectors, with the long-ranged forces of the Born charges. A mode's diffusivity sums its couplings to the others by the heat flux, and we gave that sum's delta function a Gaussian's standard deviation of 1.8 meV, which is four spacings of the lower half of the modes. The modes have Bose–Einstein statistics, and the structure is frozen at every temperature. Anharmonicity, the long free paths of sound waves, any electrons' heat and a film's interfaces are left out.", "known_error": "It usually reads low, and it failed its check on films. For about 55 bulk oxide glasses at room temperature, it gave a median 0.8 of the measured value, and 0.65 to 1.1 for eight in ten. About a quarter of those were measured as diffusivities, which we multiplied by our own heat capacities. For 19 oxide and nitride films the median was 0.8 too, but that range was 0.5 to 1.6, and it predicted the changes between one laboratory's films no better than assuming none. In–Zn and In–Ga–Zn oxides read 0.45 to 0.75, and no oxide of Hf or Zr could be checked. Other temperatures are nearly unchecked, and the cold values can be much lower still, as Si₃N₄'s was at 100 K.", "cautions": ["Some of these results are doubtful; see the notes after them."], "at_300_k_w_per_m_k": 1.12, "along_x_y_and_z_at_300_k_w_per_m_k": [1.14, 1.05, 1.17], "by_temperature_w_per_m_k": {"100 K": 0.451, "150 K": 0.696, "200 K": 0.879, "250 K": 1.02, "300 K": 1.12, "400 K": 1.26, "500 K": 1.35, "600 K": 1.41}, "notes_on_the_results": {"cautions": ["In this cell, halving or doubling the Gaussian changes the value at 100 K by 11%."]}}, "dielectric_response": {"method": "Perturbation theory in r²SCAN+rVV10 by our DFT code, on a shifted 2×2×2 mesh, with the ions' part from the harmonic modes at Γ. One soft mode can dominate that part in a cell.", "known_error": "These weren't themselves checked against measurements. In 356 oxide cells both constants were a median 2% above those of a method in VASP, whose static constant erred by about 25% against measured oxides. That one was 1.6 to 1.8 times too high for five of nine films with much La or Zr, and only 0.4 to 0.6 of the four highest measured constants, those of Nb₂O₅, SrTa₂O₆, LaLuO₃ and a bismuth borate.", "electronic_dielectric_constant": 3.05, "static_dielectric_constant": 6.01, "mean_born_charges_e": {"B": 2.05, "N": -2.13, "O": -1.81, "Si": 3.33}}, "run_times": ["r²SCAN+rVV10 relaxation, perturbation theory with a field and Allen–Feldman sums in our DFT code (98 atoms): 320 s on 16 vCPUs (AMD EPYC)."]}